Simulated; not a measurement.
{"formula": "Cu2O", "space_group": "Pn-3m", "property": "relaxed structure and formation energy", "method": {"name": "r²SCAN", "program": "dft", "known_error": "On oxides and halides in our tests, it missed measured formation enthalpies by 0.07 eV per atom and volumes by 1% on average."}, "notes": ["A learned potential took the relaxation's first steps, and DFT finished it. No distortion of lower symmetry was looked for, except any that an order of spins or orbitals brings, so the crystal may be unstable against one.", "The hull is built from a list of measured and predicted phases of these elements, in the same method. Most of those were relaxed by a learned potential and then loosely by DFT, which in a few left the potential's cell as it was.", "In our tests the cohesive energies of 22 transition metals missed by 0.4 eV per atom on average, and a compound carries its elements' errors in proportion.", "The formation energy is relative to fcc Cu and O₂ molecules.", "r²SCAN binds monovalent Cu in oxides too weakly against divalent Cu and the metal, by about 0.1 eV for each Cu atom in our test against measurement. So it makes Cu₂O unstable against CuO and Cu, though the real one is stable.", "r²SCAN puts Cu's and Ag's filled d levels too high, so such a compound's gap is typically 0.8 to 1.5 eV too narrow, and can close."], "values": {"formation_energy_eV_per_atom": -0.487, "energy_above_hull_meV_per_atom": 27, "cohesive_energy_eV_per_atom": 4.03, "band_gap_eV": 0.79, "gap_is_direct": true, "least_direct_gap_eV": 0.79, "density_g_per_cm3": 6.21, "volume_Å3_per_atom": 12.76, "magnetic_order": "none", "dimensions_of_bonding": 3, "is_polar": false, "nearest_neighbours_Å": {"Cu–O": 1.84}, "neighbours": {"Cu": "2 O at 1.84 Å (180° apart)", "O": "4 Cu at 1.84 Å [OCu₄ tetrahedron]"}, "shortest_distances_of_other_pairs_Å": {"Cu–Cu": 3.0}, "lowest_mixture_of_other_formulas": [{"formula": "CuO", "space_group": "C2/c", "share_of_atoms": 0.667, "formation_energy_eV_per_atom": -0.771, "structure_is_from": "the Materials Project"}, {"formula": "Cu", "share_of_atoms": 0.333}], "energy_above_that_mixture_meV_per_atom": 27}, "measured": ["Measured at an unlisted temperature: a = 4.268 Å (Kirfel and Eichhorn, Acta Crystallographica A, 1990; COD 9007497). The relaxed volume is 1.5% smaller.", "The measured enthalpy of formation is −0.59 eV per atom, at room temperature, taken here to be of the form with space group Pn-3m (quoted by Friedrich et al., arXiv:1811.08952, 2018).", "The measured band gap is 2.17 eV, the limit of the yellow exciton series, at 0.038 K, by photoluminescence excitation spectroscopy, on a natural crystal, taken here to be of the form with space group Pn-3m (Versteegh et al., arXiv:2105.07942, 2021).", "The measured binding energy of the exciton is about 0.1508 eV (quoted by Tayagaki et al., arXiv:cond-mat/0502584, 2005).", "The measured electron mass is 0.99 mₑ, by cyclotron resonance (quoted by Artyukhin et al., Scientific Reports, 2018).", "The measured hole mass is 0.575 mₑ, for the Γ₇⁺ valence band, by time-resolved cyclotron resonance (quoted by Schöne et al., arXiv:1705.09521, 2017).", "The measured hole mass is 0.58 mₑ, for the light hole, by cyclotron resonance (quoted by Artyukhin et al., Scientific Reports, 2018).", "The measured bulk modulus is 112 GPa (quoted by Gupta et al., arXiv:1311.4701, 2013).", "The measured isotropic Young's modulus is 30.1 GPa (quoted by Farhad, Data in Brief, 2020).", "The measured hardness is 1.89 GPa, a Vickers hardness under 0.98 N, ranging to 2.03 GPa, by indentation (quoted on the web site msaweb.org).", "The measured Debye temperature is 181 K, from the elastic constants (Hallberg and Hanson, Physica Status Solidi (b), 1970).", "The measured melting point is 1508 K (assessed by Kracek, U.S. Geological Survey Bulletin 1144-D, 1963).", "The measured heat capacity is 21.2 J/(K·mol of atoms), at 298 K (quoted by the CRC Handbook of Chemistry and Physics, 2000).", "The measured standard entropy is 30.8 J/(K·mol of atoms), at 298 K (assessed by Robie and Hemingway, U.S. Geological Survey Bulletin 2131, 1995).", "The measured linear thermal expansion is 0.23 × 10⁻⁶/K, at 283 K (quoted by Farhad, Data in Brief, 2020).", "The measured thermal conductivity of the lattice is 5.6 W/(m K), at 300 K, on a single crystal (quoted by Linnera and Karttunen, Physical Review B, 2017).", "The measured highest infrared-active phonon that isn't an LO mode is about 605 cm⁻¹, by infrared reflectance, on a single crystal (Burlakov et al., arXiv:cond-mat/9812122, 1998).", "The measured static permittivity is about 7.5 (quoted by Walther et al., arXiv:1807.05896, 2018).", "The measured electronic permittivity is 6.46 (quoted by Cipriano et al., Journal of Chemical Theory and Computation, 2020).", "The measured refractive index is 2.85, for light of 671 nm (assessed by Fleischer et al., U.S. Geological Survey Bulletin 1627, 1984).", "The measured ionisation energy is 5.78 eV, on the (111) face, with a (1×1) surface, at 90 K, by laser photoemission, on a natural crystal (Tanimura et al., arXiv:1909.08440, 2019).", "The measured elastic constants are C₁₁ = 121 GPa, C₁₂ = 105 GPa and C₄₄ = 10.9 GPa, in the low-temperature limit, by the pulse-echo technique (Hallberg and Hanson, Physica Status Solidi (b), 1970).", "A measured enthalpy of formation is usually for about 298 K, and from the elements in their standard states. It includes zero-point motion and the heat that the compound and its elements take up from 0 K, which a calculated formation energy leaves out.", "A measured gap includes the effects of vibrations and of spin–orbit coupling, which usually narrow it, and an optical one is lower again by the exciton's binding. Where the gap is indirect, a value that isn't said to be direct or indirect may be the lowest direct gap.", "Measured: band gap 2.17 eV (300 K, direct).", "Measured: band gap 2.1 eV (cuprite).", "Measured: band gap 2.17 eV (cubic, 298 K).", "Measured: band gap 2.17 eV (cuprite).", "Measured: band gap 2.1 eV (298 K).", "Measured: cohesive energy 1094.4 kJ/mol (298.15 K, atomisation enthalpy at 298 K).", "Measured: cohesive energy 3.7721 eV per atom (0 K).", "Measured: cohesive energy 1094.4 kJ/mol, or 3.7809 eV per atom (298 K).", "Measured: density 6 g/cm³ (293 to 298 K).", "Measured: density 6 g/cm³ (cubic).", "Measured: formation enthalpy -170.7 kJ/mol (298 K).", "Measured: formation enthalpy -168.6 kJ/mol (cuprite, 298 K).", "Measured: formation enthalpy -0.584 eV/atom (298 K).", "Measured: volume 12.96 Å³/atom (diffraction).", "Measured: volume 12.97 Å³/atom (diffraction)."], "structure": {"origin_choice": 2, "cell": {"a": 4.246}, "sites": [["Cu", "4b", 0, 0, 0], ["O", "2a", 0.25, 0.25, 0.25]], "relaxed_in": "r²SCAN", "before_relaxation": {"source": "a measured one from the Crystallography Open Database", "space_group": "Pn-3m", "origin_choice": 2, "cell": {"a": 4.268}, "sites": [["Cu", "4b", 0, 0, 0], ["O", "2a", 0.25, 0.25, 0.25]]}}, "notes_on_the_results": {"notes": ["Learned potentials relaxed some other structures of this formula and put them higher, and DFT didn't calculate them. The nearest is in space group Ibam, and is estimated to lie about 110 meV per atom higher.", "The relaxed crystal is itself among the listed phases, one from the Materials Project, and the Materials Project or the COD lists a sample in its space group.", "No moments survive from a start with parallel spins.", "The band gap is direct, at Γ."]}, "run_times": {"relaxation_and_ground_state": ["r²SCAN single point, 3 runs (6 atoms): from 3 s (500 k-points) to 8 s (432 k-points) on 4 vCPUs (Intel Xeon), summing to 16 s.", "r²SCAN relaxation (6 atoms, 256 k-points, 4 steps): 6 s on 4 vCPUs (Intel Xeon).", "r²SCAN single point with band energies, 2 runs (6 atoms, 250 k-points): 2 s (bands at 2 k-points) and 4 s (bands at 78 k-points) on 4 vCPUs (Intel Xeon).", "Together these used 1.9 vCPU-minutes."]}}